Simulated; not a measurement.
{"formula": "Fe7Ir", "space_group": "P4/mmm", "property": "surface energy and work function", "of": {"face": "(1 0 1)", "terminations": ["half a plane of Fe, with 2 Fe at 0.84 Å and FeIr at 1.68 Å beneath it as cut", "half a plane of Fe, with 2 Fe at 0.84 Å and FeIr at 1.68 Å beneath it as cut"]}, "method": {"name": "r²SCAN on a slab", "program": "dft", "known_error": "In our r²SCAN tests on four faces of Fe and Ni, work functions were 0.25 to 1.0 eV too low, and Fe's mean surface energy matched measurement; other magnets' are untested."}, "notes": ["The slab was started in the crystal's magnetic order, and no other was tried at the face.", "The surface stress is rough: in our test on one face of a metal, it went from 0.8 to 1.9 N/m with the mesh and the thickness.", "The moments are sizes, for each element's outermost atoms, however deep those lie. Each is within a sphere whose radius is about 0.4 of its atom's shortest bond, so a change in that bond at the face changes the value by that alone.", "The cut leaves half of one plane on each side, and a face that ends in a whole plane can have very different values.", "The cut breaks 65.1 Fe–Fe (2.49 to 2.96 Å) and 17.1 Fe–Ir (2.53 to 2.90 Å) bonds per nm², for the two new faces together.", "The slab's two sides end in the same planes, but their atoms may lie differently, so its energy and stress are their means, and any pair of numbers has one for each.", "The slab is bare and stoichiometric. A learned potential (PET-OMat) chose its cut and starting positions, from which r²SCAN relaxed it, with its middle held. A reconstruction may have been missed, and no other thickness was tried.", "The values leave out spin–orbit coupling.", "The remaining notes are on the crystal's structure and ground state.", "The magnetic orders were compared without spin–orbit coupling, which is strong on Ir, and can change which is lowest.", "r²SCAN can give a metal moments that are too large, or that the real one lacks, and can choose the wrong order."], "values": {"mean_surface_energy_J_per_m2": 2.67, "work_function_eV": [3.89, 3.9], "mean_tensile_surface_stress_averaged_over_directions_N_per_m": 0.5, "outer_atoms_move_out_from_slab_middle_A": [{"Fe": -0.23}, {"Fe": -0.23}], "moment_within_spheres_of_topmost_atoms_μB": [{"Fe": 3.04, "Ir": 0.72}, {"Fe": 3.03, "Ir": 0.73}], "their_moment_within_spheres_in_the_crystal_μB": [{"Fe": 2.8, "Ir": 0.73}, {"Fe": 2.8, "Ir": 0.73}]}, "structure": {"cell": {"a": 4.107, "c": 5.793}, "sites": [["Fe", "1a", 0, 0, 0], ["Fe", "1b", 0, 0, 0.5], ["Fe", "1c", 0.5, 0.5, 0], ["Fe", "4i", 0, 0.5, 0.2444], ["Ir", "1d", 0.5, 0.5, 0.5]], "relaxed_in": "r²SCAN", "starting_structure": "a calculated one from the Open Quantum Materials Database", "slab": {"atoms": 64, "thickness_A": 13.4, "surface_cell": {"a": 4.11, "b": 14.2, "gamma": 90.0}}}, "ground_state": {"method": "r²SCAN", "program": "dft", "energy_above_hull_meV_per_atom": 0, "magnetic_order": "ferromagnetic"}, "notes_on_the_results": {"notes": ["Another cut of this face gives 2.68 J/m², as the mean of its two sides.", "Another cut of this face gives 2.63 J/m²."]}, "run_times": {"this_property": ["The learned potential PET-OMat, first guess at the structure, which DFT may not use (8 atoms): 8 s on 4 vCPUs (AMD EPYC).", "The learned potential PET-OMat, screening and relaxations of candidate slabs, 3 runs (at most 96 atoms): from 38 s (1 face) to 2.7 min (13 faces) on 16 vCPUs (AMD EPYC), summing to 4.1 min.", "r²SCAN relaxation in a fixed cell, 5 runs (spin-polarised, cell with vacuum): from 39 s (16 atoms, 81 k-points, 4 steps) to 8.5 min (64 atoms, 30 k-points, 5 steps) on 16 vCPUs (Intel Xeon), summing to 19 min.", "r²SCAN single point, 10 runs (spin-polarised): from 22 s (8 atoms, 2,352 k-points) to 13 min (64 atoms, 56 k-points, cell with vacuum) on 16 vCPUs (Intel Xeon), summing to 32 min.", "Together these used 15 vCPU-hours.", "These runs were for 5 cuts of its faces together."]}}